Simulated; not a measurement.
{"formula": "La2Pd3ZnAs4", "space_group": "P-4m2", "property": "orbital make-up of the electronic states", "method": {"name": "r²SCAN, with Löwdin's projections of the states", "program": "our DFT code", "known_error": "In our tests on 61 crystals, our DFT code and VASP agreed within 0.05 eV on a centre and 1 point on a share nine times in ten, but another choice of orbitals often changes a share by 10 to 60% of itself, and typically moves a centre by 0.1 eV, or by 0.3 for an early metal's d and 0.7 for a metal's p."}, "notes": ["Our DFT code projects the states on free atoms' orbitals, made orthogonal by Löwdin's method, and our own script averages over energy, so counts and shares are approximate.", "A shell's centre is the mean energy of the middle 80% of its filled states, over all its element's atoms, and its marks are the means around their 10% and 90% points. Its count includes its share of the bonds, so a formally empty shell has one too.", "In our tests against measurement (in arXiv:1505.05245 and arXiv:2007.11150), r²SCAN put the d states of Zn and Cd 1.6 to 3.2 eV too high.", "Energies are from the Fermi level, and states are counted down to −12 eV, or −17 for La 5d, Zn 3d, As 4s and As 4p. A shell may have gaps between its marks, so its centre is a mean and needn't be a level. Weight in a distant band can pull a mark far out, and the centre too.", "Densities of states are of both spins, and are converged to about 5%, except beside narrow peaks and in dips. Those at the Fermi level are averaged over about 0.1 eV, so beside a steep edge they take in its tail.", "The rest of the states lies in shells that aren't named, such as most elements' outer s, or in no orbital, as between the atoms. Most metals' empty p shells aren't projected on, so their neighbours' counts and shares take in part of that weight.", "The d shell of La is wide enough to take in part of the neighbours' states, so its weight in the filled states and at the Fermi level can be too high.", "The f shell of La is empty in the free atom, so its count is mixed in from other states, and its weight in the filled states and at the Fermi level depends much on the projection."], "values": {"filled_shells": {"La 5d": {"electrons_per_atom": 2.1, "centre_eV": -3.1, "lower_mark_eV": null, "upper_mark_eV": -0.7}, "La 4f": {"electrons_per_atom": 0.2, "centre_eV": -1.9, "lower_mark_eV": -5.2, "upper_mark_eV": -0.2}, "Pd 4d": {"electrons_per_atom": 9.2, "centre_eV": -3.76, "lower_mark_eV": -5.6, "upper_mark_eV": -1.8}, "Zn 3d": {"electrons_per_atom": 10.0, "centre_eV": -8.08, "lower_mark_eV": -8.2, "upper_mark_eV": -7.9}, "As 4s": {"electrons_per_atom": 1.6, "centre_eV": -11.64, "lower_mark_eV": -12.7, "upper_mark_eV": -5.3}, "As 4p": {"electrons_per_atom": 3.7, "centre_eV": -3.96, "lower_mark_eV": -6.4, "upper_mark_eV": -1.1}}, "states_at_the_fermi_level_per_eV_per_atom": 0.41, "mean_states_per_eV_per_atom_in_ranges_from_the_fermi_level": {"−1.5 to 0 eV": 0.39, "−0.3 to 0 eV": 0.31, "0 to 0.3 eV": 0.36, "0 to 1.5 eV": 0.48}, "shares_at_the_fermi_level_percent": {"As 4p": 38, "Pd 4d": 24, "La 5d": 16, "La 4f": 7, "As 4s": 5, "the rest": 9}, "states_at_the_fermi_level_per_eV_per_atom_of_its_element": {"La 5d": 0.33, "La 4f": 0.14, "Pd 4d": 0.33, "Zn 3d": 0.011, "As 4s": 0.053, "As 4p": 0.39}}, "structure": {"cell": {"a": 4.457, "c": 10.008}, "sites": [["La", "2g", 0, 0.5, 0.2567], ["Pd", "1a", 0, 0, 0], ["Pd", "2g", 0, 0.5, 0.6176], ["Zn", "1b", 0.5, 0.5, 0], ["As", "1c", 0.5, 0.5, 0.5], ["As", "1d", 0, 0, 0.5], ["As", "2g", 0, 0.5, 0.8663]], "relaxed_in": "r²SCAN", "starting_structure": "a calculated one from the Alexandria database"}, "ground_state": {"method": "r²SCAN", "program": "our DFT code", "energy_above_hull_meV_per_atom": 84, "magnetic_order": "none"}, "notes_on_the_results": {"notes": ["Part of La 5d lies far down, among the s bands, which pull its lower mark down to −9.2 eV, so that isn't given as a value.", "Within 1.5 eV of the Fermi level the density of states, per eV and atom and averaged over about 0.1 eV, is highest (1.32) at the upper end of that range. Within 1.5 eV of the Fermi level it is lowest (0.26) at +0.30 eV."]}, "run_times": {"this_property": ["Our DFT code, r²SCAN single point with density of states (10 atoms, 256 k-points, 1,575-point k-mesh for the density of states): 41 s on 16 vCPUs (Intel Xeon)."]}}